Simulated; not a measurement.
{"formula": "Na2Li2IrO4", "space_group": "C2/m", "property": "relaxed structure and formation energy", "method": {"name": "r²SCAN", "program": "Our DFT code, and our DFT code for spin–orbit coupling, in r²SCAN's locally collinear form", "known_error": "On oxides and halides in our tests, it missed measured formation enthalpies by 0.07 eV per atom and volumes by 1% on average. Its competing phases and elements may have used any of our builds. Put on one zero, their energies agreed within 0.13 meV per atom in nine of ten, but about one magnetic run in fifty ended in another state."}, "notes": ["A learned potential took the relaxation's first steps, and DFT finished it. No distortion of lower symmetry was looked for, except any that an order of spins or orbitals brings, so the crystal may be unstable against one.", "The values with spin–orbit coupling rest on a further run, with no atom moved and the spins started along c. All the others leave it out. In our tests on six compounds, our DFT code and VASP differed by 0.01 eV per atom on average in the coupling's effect on the formation energy.", "The hull is built from a list of measured and predicted phases of these elements, in the same method. Most of those were relaxed by a learned potential and then loosely by DFT, which in a few left the potential's cell as it was.", "In our tests the cohesive energies of 22 transition metals missed by 0.4 eV per atom on average, and a compound carries its elements' errors in proportion.", "A label such as O1 counts that element's sites, in the structure's order.", "The formation energy is relative to bcc Na, bcc Li, fcc Ir and O₂ molecules.", "Our list of phases has no other structure of this formula, so none was compared.", "Its two gaps alone don't show whether spin–orbit coupling has inverted the bands.", "The magnetic orders were compared without spin–orbit coupling, which is strong on Ir, and can change which is lowest.", "r²SCAN can choose the wrong magnetic order, or give one to a crystal that really has none."], "caution": "Some of these results are doubtful; see the notes after them.", "structure": {"cell": {"a": 10.469, "b": 3.194, "c": 7.629, "beta": 128.19}, "sites": [["Na", "4i", 0.1688, 0, 0.7859], ["Li", "4i", 0.3406, 0, 0.6259], ["Ir", "2a", 0, 0, 0], ["O", "4i", 0.221, 0, 0.307], ["O", "4i", 0.4384, 0, 0.1035]], "relaxed_in": "r²SCAN", "before_relaxation": {"source": "a calculated one from the Alexandria database", "space_group": "C2/m", "cell": {"a": 10.679, "b": 3.243, "c": 7.611, "beta": 127.34}, "sites": [["Na", "4i", 0.1728, 0, 0.789], ["Li", "4i", 0.342, 0, 0.6256], ["Ir", "2a", 0, 0, 0], ["O", "4i", 0.2181, 0, 0.3035], ["O", "4i", 0.4399, 0, 0.106]]}}, "values": {"formation_energy_eV_per_atom": -1.563, "energy_above_hull_meV_per_atom": 30, "cohesive_energy_eV_per_atom": 4.21, "band_gap_eV": 0.17, "gap_is_direct": false, "least_direct_gap_eV": 0.23, "density_g_per_cm3": 5.23, "volume_Å3_per_atom": 11.14, "magnetic_order": "ferromagnetic", "kind_of_order_is_decided_in_this_method": false, "net_moment_μB_per_formula_unit": 1.0, "formation_energy_with_spin_orbit_eV_per_atom": -1.579, "band_gap_with_spin_orbit_eV": 0.38, "dimensions_of_bonding": 3, "is_polar": false, "nearest_neighbours_Å": {"Li–O": 1.91, "Ir–O": 2.03, "Na–O": 2.32}, "neighbours": {"Na": "5 O (3 at 2.32 and 2 at 2.39 Å) [NaO₅ square pyramid]", "Li": "4 O (2 at 1.91 and 2 at 1.93 Å) [LiO₄, with angles of 95, 106, 114 and 140°]", "Ir": "6 O (2 at 2.03 and 4 at 2.05 Å) [IrO₆ octahedron, angles 78 to 102°]", "O1": "3 Li (2 at 1.91 and 1 at 1.93 Å), 1 Ir at 2.03 Å and 2 Na at 2.32 Å", "O2": "1 Li at 1.93 Å, 2 Ir at 2.05 Å and 3 Na (1 at 2.32 and 2 at 2.39 Å)"}, "shortest_distances_of_other_pairs_Å": {"Li–Li": 2.31, "Na–Li": 2.73, "Li–Ir": 2.76, "Na–Na": 3.04, "Na–Ir": 3.06, "Ir–Ir": 3.19}, "lowest_mixture_of_other_formulas": [{"formula": "Na3IrO4", "space_group": "C2/m", "share_of_atoms": 0.593, "formation_energy_eV_per_atom": -1.464, "structure_is_from": "our own calculations"}, {"formula": "Li2O", "space_group": "Fm-3m", "share_of_atoms": 0.267, "formation_energy_eV_per_atom": -1.982, "structure_is_from": "the Materials Project"}, {"formula": "Li3IrO4", "space_group": "C2/m", "share_of_atoms": 0.118, "formation_energy_eV_per_atom": -1.658, "structure_is_from": "OQMD"}, {"formula": "Ir", "share_of_atoms": 0.022}], "energy_above_that_mixture_meV_per_atom": 30}, "notes_on_the_results": {"notes": ["Through its 5 O, Na shares edges with 4 Na, 1 Li and 3 Ir, and corners with 7 Li and 2 Ir. Through its 4 O, Li shares edges with 1 Na, 2 Li and 2 Ir, and corners with 7 Na, 2 Li (Li–O–Li 114°) and 1 Ir. Through its 6 O, Ir shares edges with 6 Na, 4 Li and 2 Ir, and corners with 4 Na and 2 Li.", "The magnetic order is undecided, since an order that lay near or below parallel spins in rougher runs has no final run on this structure.", "A distortion to a lower symmetry strains the crystal by up to 0.5% and shifts atoms by up to 0.02 Å, which is averaged out in the structure that is given. Before that averaging, Ir has 6 O (4 at 2.03 and 2 at 2.08 Å).", "The band gap is indirect, from the zone-boundary point k = (0, 0, 0.5) to a point near k = (0.94, 0.27, −0.21). Both edges of the gap belong to the minority spin. The least direct gap within one spin lies at a point near k = (0.68, 0.27, −0.06). Here k is in the reciprocal axes of the conventional cell.", "Without a U, the gap in r²SCAN of a compound with moments on an open d shell can be several times too narrow.", "Spin–orbit coupling takes its largest spin moment from 0.49 to 0.30 μB.", "The two runs' gaps are 0.38 eV with the coupling and 0.19 eV without it. The gap with the coupling is given as it stands, so its difference from the ground state's own gap includes the change of PAW data. The spins' common axis was held where it started, and another may be lower in energy.", "With spin–orbit coupling, Ir's spin density can point many ways within each atom, and r²SCAN has no unique form for that. The run with it takes the locally collinear form, which follows the spin's direction at each point. The gap and Ir's spin can depend strongly on that choice, and on the code. The projected form, which is our DFT code's default and takes only the spin along one axis, tends to give narrower gaps, and the multicollinear form wider ones. None is known to be the most accurate. We haven't tested this form's energies or densities of states against another code."]}, "run_times": {"relaxation_and_ground_state": ["The learned potential PET-MAD, first guess at the structure, which DFT may not use (9 atoms): 9 s on 4 vCPUs (AMD EPYC).", "Our DFT code, r²SCAN single point, 2 runs (9 atoms): 5 s (108 k-points, spin-polarised) and 7 s (450 k-points, light settings) on 4 vCPUs (AMD EPYC).", "Our DFT code, r²SCAN single point, 19 runs (spin-polarised): from 6 s (9 atoms, 450 k-points, light settings) to 69 s (36 atoms, 140 k-points, light settings) on 16 vCPUs, summing to 6.5 min.", "Our DFT code, r²SCAN relaxation, 5 runs (spin-polarised): from 8 s (9 atoms, 180 k-points, 8 steps) to 78 s (36 atoms, 48 k-points, 7 steps) on 16 vCPUs, summing to 2.8 min.", "Our DFT code, r²SCAN single point with band energies, 3 runs (9 atoms, 432 k-points, spin-polarised): from 10 s (bands at 652 k-points) to 13 s (bands at 15 k-points) on 16 vCPUs, summing to 36 s.", "Our DFT code, r²SCAN single point with band energies (9 atoms, 128 k-points, bands at 21 k-points, spin-polarised): 27 s on 4 vCPUs (Intel Xeon).", "Our DFT code, r²SCAN+SOC single point with band energies (9 atoms, 128 k-points, bands at 21 k-points, with a search for the band edges over many further k-points): 1.8 min on 4 vCPUs (Intel Xeon).", "Together these used 2.8 vCPU-hours."]}}